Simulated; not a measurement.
{"series": "Loss of iPr from MMe(iPr) as a radical, in the gas", "what_changes": "the central atom, M", "about": "These values are gathered from the members' own records, and the series may have further members that aren't given here. A pair of members is compared in the methods that have both. The methods disagree on it if two put it in opposite orders, each by more than any stated margin, and it's otherwise too close to tell if one is within that margin. Signs are counted likewise. A percentage is null where the mean size is within the margin. Agreement between methods doesn't show that they're right.", "quantities": [{"quantity": "the reaction's enthalpy at 298 K, in kJ/mol", "methods_and_checks": ["Single points, in Gaussian bases, on PBE0-D3(BJ) structures, with shared vibrational and spin–orbit terms. CCSD(T) is in a triple-zeta basis, with MP2's correction to quadruple zeta. A member may never have been made. The check that follows covers only the members that are marked as within it. On 36 measured main-group bond enthalpies (nearly all to H, halogens or alkyls, and none of them to Ga or In), ωB97M-V is off by a mean of 10 kJ/mol (3.1%), and passes the marks that were set beforehand."], "members": [{"member": "ZnMe(iPr)", "note": "Bonds like this one missed the check: ωB97M-V puts the first bonds of ZnEt2, CdMe2 and HgMe2 15 to 26% over their measured values, and CCSD(T) is high too.", "ωB97M-V": 259.9, "PBE0-D3(BJ)": 244.2, "r²SCAN-D4": 235.6, "ωB97M(2)": 269.7, "CCSD(T)": 279.7}, {"member": "SeMe(iPr)", "note": "It's within the check.", "ωB97M-V": 244.6, "PBE0-D3(BJ)": 240.6, "r²SCAN-D4": 226.6, "ωB97M(2)": 258.6, "CCSD(T)": 255.6}, {"member": "TeMe(iPr)", "note": "It's within the check. TeMe has a degenerate ground state, whose spin–orbit lowering (about 22 kJ/mol to first order) is treated only roughly, and may be missed in part or wholly. Every method shares that error.", "ωB97M-V": 197.7, "PBE0-D3(BJ)": 195.1, "r²SCAN-D4": 179.3, "ωB97M(2)": 211.6, "CCSD(T)": 210.1}], "agreement": {"margin": 4.0, "all methods": {"on_each_member's_sign": {"agree": 3, "disagree": 0}, "on_each_pair's_order": {"agree": 2, "disagree": 0, "too_close_to_tell": 1}}, "PBE0-D3(BJ) against ωB97M-V": {"on_each_member's_sign": {"agree": 3, "disagree": 0}, "on_each_pair's_order": {"agree": 2, "disagree": 0, "too_close_to_tell": 1}, "mean_difference": -7.43, "mean_absolute_difference_as_percent_of_the_mean_size": 3.2, "mean_absolute_difference_in_changes_between_members_as_percent_of_their_mean_size": 21.1}, "r²SCAN-D4 against ωB97M-V": {"on_each_member's_sign": {"agree": 3, "disagree": 0}, "on_each_pair's_order": {"agree": 3, "disagree": 0}, "mean_difference": -20.2, "mean_absolute_difference_as_percent_of_the_mean_size": 8.6, "mean_absolute_difference_in_changes_between_members_as_percent_of_their_mean_size": 10.1}, "ωB97M(2) against ωB97M-V": {"on_each_member's_sign": {"agree": 3, "disagree": 0}, "on_each_pair's_order": {"agree": 3, "disagree": 0}, "mean_difference": 12.6, "mean_absolute_difference_as_percent_of_the_mean_size": 5.4, "mean_absolute_difference_in_changes_between_members_as_percent_of_their_mean_size": 6.8}, "CCSD(T) against ωB97M-V": {"on_each_member's_sign": {"agree": 3, "disagree": 0}, "on_each_pair's_order": {"agree": 3, "disagree": 0}, "mean_difference": 14.4, "mean_absolute_difference_as_percent_of_the_mean_size": 6.2, "mean_absolute_difference_in_changes_between_members_as_percent_of_their_mean_size": 14.1}}}, {"quantity": "the length of the bond that breaks, in Å", "methods_and_checks": ["Relaxed in PBE0-D3(BJ), in the DFT code. On 33 measured gas-phase bond lengths, PBE0-D3(BJ) is off by a mean of 0.009 Å (0.5%), and passes the marks that were set beforehand."], "members": [{"member": "ZnMe(iPr)", "PBE0-D3(BJ)": 1.952}, {"member": "SeMe(iPr)", "PBE0-D3(BJ)": 1.964}, {"member": "TeMe(iPr)", "PBE0-D3(BJ)": 2.165}]}]}